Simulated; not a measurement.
{"formula": "BaMnIn2I6", "space_group": "R3", "property": "orbital make-up of the electronic states", "method": {"name": "r²SCAN+U+rVV10 (U = 1.7 eV on Mn), with Löwdin's projections of the states", "program": "our DFT code", "known_error": "In our tests on eleven compounds of Cr to Ni, VASP's U, which acts on other orbitals than our DFT code's, gave the d states 1 to 9 points more of the valence edge, in one made the lowest empty state another band's, and moved the d states' centre up by up to 0.4 eV and the anion's p down by up to 0.6 in the five where those were compared, while another choice of orbitals often changes a share by 10 to 60% of itself."}, "notes": ["Our DFT code projects the states on free atoms' orbitals, made orthogonal by Löwdin's method, and our own script averages over energy, so counts and shares are approximate.", "A shell's centre is the mean energy of the middle 80% of its filled states, over all its element's atoms, and its marks are the means around their 10% and 90% points. Its count includes its share of the bonds, so a formally empty shell has one too.", "Energies are from the valence-band top, and states are counted down to −12 eV, or −17 for Ba 5p, In 5s, In 5p and I 5p. A shell may have gaps between its marks, so its centre is a mean and needn't be a level. Weight in a distant band can pull a mark far out, and the centre too.", "The U lowers the filled states of the shell that it acts on and raises the empty ones, so these figures depend on its size.", "The shares of the highest filled and the lowest empty state are means over any states that are degenerate with them. Those within 0.3 eV can differ, since a flatter band nearby can outweigh that state.", "The rest of the states lies in shells that aren't named, such as most elements' outer s, or in no orbital, as between the atoms. Most metals' empty p shells aren't projected on, so their neighbours' counts and shares take in part of that weight.", "The empty d shell of Ba is projected on for the shares, and not for the counts.", "The d shell of Ba is wide enough to take in part of the neighbours' states, so its weight in the filled states can be too high.", "These states are calculated without spin–orbit coupling, which would split Ba 5p, I 5p and In 5p.", "The remaining notes are on the crystal's structure and ground state.", "In our tests on five chlorides and bromides, the gap in r²SCAN with a U was up to 1.5 eV too narrow.", "r²SCAN+U+rVV10 can choose the wrong magnetic order, or give one to a crystal that really has none."], "caution": "The crystal's structure or ground state is in some doubt; see the notes after the results.", "values": {"filled_shells": {"Ba 5p": {"electrons_per_atom": 6.0, "centre_eV": -13.04, "lower_mark_eV": -13.3, "upper_mark_eV": -11.9}, "Mn 3d": {"electrons_per_atom": 5.2, "centre_eV": -4.32, "lower_mark_eV": -4.7, "upper_mark_eV": -2.4}, "In 5s": {"electrons_per_atom": 2.0, "centre_eV": -2.66, "lower_mark_eV": -4.5, "upper_mark_eV": -0.2}, "In 5p": {"electrons_per_atom": 1.0, "centre_eV": null, "lower_mark_eV": null, "upper_mark_eV": -1.3}, "I 5p": {"electrons_per_atom": 5.5, "centre_eV": -1.97, "lower_mark_eV": -3.6, "upper_mark_eV": -0.8}}, "shares_within_0.3_eV_of_the_valence_band_top_percent": {"I 5p": 59, "In 5s": 36, "Ba 5d": 2, "In 5p": 1, "Mn 3d": 1, "the rest": 2}, "shares_within_0.3_eV_of_the_conduction_band_bottom_percent": {"Mn 3d": 48, "In 5p": 21, "Ba 5d": 11, "I 5p": 5, "the rest": 15}, "shares_of_the_highest_filled_state_percent": {"I 5p": 56, "In 5s": 38, "In 5p": 3, "Mn 3d": 1, "the rest": 2}, "shares_of_the_lowest_empty_state_percent": {"In 5p": 23, "Ba 5d": 20, "Mn 3d": 15, "I 5p": 9, "the rest": 32}}, "structure": {"cell": {"a": 8.497, "c": 20.708}, "sites": [["Ba", "3a", 0, 0, 0], ["Mn", "3a", 0, 0, 0.4953], ["In", "3a", 0, 0, 0.2868], ["In", "3a", 0, 0, 0.7959], ["I", "9b", 0.0248, 0.4045, 0.237], ["I", "9b", 0.0687, 0.687, 0.0752]], "relaxed_in": "r²SCAN+U+rVV10 (U = 1.7 eV on Mn)", "starting_structure": "a calculated one from the Alexandria database"}, "ground_state": {"method": "r²SCAN+U+rVV10", "program": "our DFT code", "energy_above_hull_meV_per_atom": 105, "magnetic_order": "antiferromagnetic", "kind_of_order_is_decided_in_this_method": false}, "notes_on_the_results": {"notes": ["Part of In 5p lies far down, among the s bands, which pull its lower mark down to −12.2 eV, and can pull its centre too, which comes out at −3.52 eV, so neither is given as a value.", "The highest energy at which Ba 5p holds most of the states is −13.14 eV, and the next band begins 0.55 eV above that.", "The remaining notes are on the crystal's structure and ground state.", "The magnetic order is undecided, since the lowest states are too close to rank with confidence. The spins lie 8.5 Å or more apart and hardly couple, so they would be paramagnetic at all but the lowest temperatures.", "The gap depends on the order: in r²SCAN+U+rVV10 and on the same k-points, another state, with a net moment of 5.0 μB per formula unit, has a gap that is 0.06 eV narrower."]}, "run_times": {"this_property": ["Our DFT code, r²SCAN+U+rVV10 single point with density of states, 2 runs (20 atoms, 48 k-points, 256-point k-mesh for the density of states, spin-polarised): 9.2 to 9.6 min each on 16 vCPUs (Intel Xeon).", "Of these, the runs added for the analysis of the shells (methods run: r²SCAN+U+rVV10) used 2.6 vCPU-hours.", "Of these, the runs added for the analysis of the band edges (methods run: r²SCAN+U+rVV10) used 2.5 vCPU-hours.", "A calculation may also rest on runs that weren't added for it."]}}